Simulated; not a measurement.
{"formula": "KNaPaI6", "space_group": "P-31c", "property": "electric field gradients and quadrupole couplings", "method": {"name": "r²SCAN+rVV10", "program": "dft", "known_error": "In our tests on 74 crystals, none a known magnet or with a U, 83 quadrupole couplings lay typically 10% from the measured ones, but small ones can be far off, and in four salts with nearly degenerate d orbitals Fe's Mössbauer splittings were mostly 1.6 to 3 times too large."}, "notes": ["The gradients are for atoms at rest. Vzz is the tensor's principal value of largest size. A coupling is the size of eQVzz/h, for the isotope's tabulated quadrupole moment Q (Stone, IAEA, INDC(NDS)-0833, 2021).", "Spin–orbit coupling is left out, which can move the gradients at and beside Pa and I. In our tests it moved some heavy elements' by next to nothing, and Bi's in Bi₂Se₃ by over half.", "The gradients are those of the magnetic state, whose order, uneven filling of the orbitals or slight distortion can give a site a gradient or an asymmetry that the structure's symmetry forbids. Where it makes a site's atoms differ, the largest is given. An NQR line leaves out the hyperfine field of that order, which would split it.", "The remaining notes are on the crystal's structure and ground state.", "Few compounds of Pa have been made, so a missing competing phase is likelier than usual.", "A partly filled 5f shell has several states in r²SCAN, and a calculation can end in one that is up to 0.1 eV per atom above the lowest, with another gap and another ranking of the magnetic orders.", "r²SCAN puts the filled 5f levels of protactinium too high and the empty ones too low, so the real gap may be much wider than r²SCAN's, as it was by 1.5 to 2 eV in our tests of three dioxides.", "With spin–orbit coupling a gap in r²SCAN+rVV10 is usually too narrow, so it needn't be nearer the real one than the gap without.", "r²SCAN+rVV10 can choose the wrong magnetic order, or give one to a crystal that really has none."], "caution": "The crystal's structure or ground state is in some doubt; see the notes after the results.", "structure": {"cell": {"a": 7.954, "c": 14.644}, "sites": [["K", "2b", 0, 0, 0], ["Na", "2c", "1/3", "2/3", 0.25], ["Pa", "2d", "2/3", "1/3", 0.25], ["I", "12i", 0.0127, 0.3682, 0.6289]], "relaxed_in": "r²SCAN+rVV10", "starting_structure": "a calculated one from the Alexandria database"}, "values": {"sites": {"K": {"Vzz_1e21_V_per_m2": 0.046, "asymmetry": 0.0, "isotope": "39K", "quadrupole_coupling_size_MHz": 0.067, "highest_NQR_line_MHz": 0.034}, "Na": {"Vzz_1e21_V_per_m2": 0.021, "asymmetry": 0.0, "isotope": "23Na", "quadrupole_coupling_size_MHz": 0.052, "highest_NQR_line_MHz": 0.026}, "Pa": {"Vzz_1e21_V_per_m2": null}, "I": {"Vzz_1e21_V_per_m2": 12.6, "asymmetry": 0.54, "Vzz_axis": "towards a neighbouring Pa", "isotope": "127I", "quadrupole_coupling_size_MHz": 209, "highest_NQR_line_MHz": 59.7}}}, "ground_state": {"method": "r²SCAN+rVV10", "program": "dft", "energy_above_hull_meV_per_atom": 25, "magnetic_order": "ferromagnetic", "kind_of_order_is_decided_in_this_method": false}, "notes_on_the_results": {"notes": ["In 10²¹ V/m², Vzz comes out as −2.14 (asymmetry 0.00) at Pa. That isn't given as a value, since the f shell may be partly filled, and this calculation can't be relied on for which of its orbitals are filled.", "By Löwdin's projections, I's p orbital along the axis of Vzz holds 1.70 electrons, and the two across it 1.84 each on average. These counts move charge from anions to cations, so they compare only between sites with like neighbours, and to about 0.03 electron. In our tests an imbalance of under 0.2 electron followed the gradient poorly.", "The remaining notes are on the crystal's structure and ground state.", "The ground state's moments on protactinium are the spins alone, without the orbital moments that spin–orbit coupling brings. The real moments on protactinium, and their order, may be quite different, or they may vanish.", "The magnetic order is undecided, since the lowest states are too close to rank with confidence. The spins lie 8.0 Å or more apart and hardly couple, so they would be paramagnetic at all but the lowest temperatures.", "The ground state's band edges weren't searched for again with spin–orbit coupling, so its gap with that may be too wide."]}, "run_times": {"this_property": ["r²SCAN+rVV10 single point with electric field gradients (18 atoms, 75 k-points, spin-polarised): 60 s on 16 vCPUs (Intel Xeon).", "r²SCAN+rVV10 single point (18 atoms, 75 k-points, spin-polarised): 94 s on 16 vCPUs (Intel Xeon).", "Together these used 41 vCPU-minutes."]}}